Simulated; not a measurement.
{"formula": "Zr2Mn3Si", "space_group": "P6_3/mmc", "property": "orbital make-up of the electronic states", "method": {"name": "r²SCAN, with Löwdin's projections of the states", "program": "our DFT code", "known_error": "In our tests on 61 crystals, our DFT code and VASP agreed within 0.05 eV on a centre and 1 point on a share nine times in ten, but another choice of orbitals often changes a share by 10 to 60% of itself, and typically moves a centre by 0.1 eV, or by 0.3 for an early metal's d and 0.7 for a metal's p."}, "notes": ["Our DFT code projects the states on free atoms' orbitals, made orthogonal by Löwdin's method, and our own script averages over energy, so counts and shares are approximate.", "A shell's centre is the mean energy of the middle 80% of its filled states, over all its element's atoms, and its marks are the means around their 10% and 90% points. Its count includes its share of the bonds, so a formally empty shell has one too.", "Energies are from the Fermi level, and states are counted down to −12 eV, or −17 for Zr 4d and Si 3p. A shell may have gaps between its marks, so its centre is a mean and needn't be a level. Weight in a distant band can pull a mark far out, and the centre too.", "Densities of states are of both spins, and are converged to about 5%, except beside narrow peaks and in dips. Those at the Fermi level are averaged over about 0.1 eV, so beside a steep edge they take in its tail.", "The rest of the states lies in shells that aren't named, such as most elements' outer s, or in no orbital, as between the atoms. Most metals' empty p shells aren't projected on, so their neighbours' counts and shares take in part of that weight.", "The remaining notes are on the crystal's structure and ground state.", "r²SCAN can give a metal moments that are too large, or that the real one lacks, and can choose the wrong order.", "r²SCAN's large moments on Mn made several metals' volumes over 5% too large in our tests."], "caution": "The crystal's structure or ground state is in some doubt; see the notes after the results.", "structure": {"cell": {"a": 5.235, "c": 8.217}, "sites": [["Zr", "4f", "1/3", "2/3", 0.055], ["Mn", "6h", 0.8309, 0.6618, 0.25], ["Si", "2a", 0, 0, 0]], "relaxed_in": "r²SCAN", "starting_structure": "a calculated one from the Open Quantum Materials Database"}, "values": {"filled_shells": {"Zr 4d": {"electrons_per_atom": 3.2, "centre_eV": -1.85, "lower_mark_eV": -4.4, "upper_mark_eV": -0.4}, "Mn 3d": {"electrons_per_atom": 5.7, "centre_eV": -2.5, "lower_mark_eV": -4.0, "upper_mark_eV": -0.7}, "Si 3p": {"electrons_per_atom": 3.4, "centre_eV": -3.47, "lower_mark_eV": -5.5, "upper_mark_eV": -0.9}}, "states_at_the_fermi_level_per_eV_per_atom": 0.62, "mean_states_per_eV_per_atom_in_ranges_from_the_fermi_level": {"−1.5 to 0 eV": 0.99, "−0.3 to 0 eV": 0.69, "0 to 0.3 eV": 0.61, "0 to 1.5 eV": 0.81}, "shares_at_the_fermi_level_percent": {"Mn 3d": 45, "Zr 4d": 31, "Si 3p": 5, "the rest": 19}, "states_at_the_fermi_level_per_eV_per_atom_of_its_element": {"Zr 4d": 0.57, "Mn 3d": 0.56, "Si 3p": 0.2}}, "ground_state": {"method": "r²SCAN", "program": "our DFT code", "energy_above_hull_meV_per_atom": 68, "magnetic_order": "antiferromagnetic", "kind_of_order_is_decided_in_this_method": false}, "notes_on_the_results": {"notes": ["Within 1.5 eV of the Fermi level the density of states, per eV and atom and averaged over about 0.1 eV, is highest (1.39) at −1.15 eV. Within 1.5 eV of the Fermi level it is lowest (0.58) at +0.10 eV.", "The remaining notes are on the crystal's structure and ground state.", "The magnetic order is undecided, since the lowest states are too close to rank with confidence.", "In its magnetic order, a distortion strains the crystal by up to 0.5% and shifts atoms by up to 0.04 Å, which is averaged out in the structure that is given."]}, "run_times": {"this_property": ["Our DFT code, r²SCAN single point with density of states (24 atoms, 140 k-points, 832-point k-mesh for the density of states, spin-polarised): 1.8 min on 16 vCPUs (AMD EPYC)."]}}